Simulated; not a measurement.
{"formula": "ScPd2Ga", "space_group": "P6_3/mmc", "property": "plasma frequency and Fermi velocity", "method": {"name": "r²SCAN", "program": "The DFT code and BoltzTraP2 26.3.1", "known_error": "In our tests on 28 metals, its plasma frequencies missed the measured ones by 13% in the median and were mostly too high, most of all in the magnets Fe and FeSn, at 1.7 and 2.6 times the measured."}, "notes": ["BoltzTraP2 interpolated the bands from 135 irreducible k-points. The sums over the Fermi surface are at 300 K, without spin–orbit coupling. The plasma frequency is Drude's, unscreened. All electrons are taken to have one mean free path λ, which isn't calculated. Correlations that make electrons heavier are left out."], "structure": {"cell": {"a": 4.278, "c": 8.559}, "sites": [["Sc", "2c", "1/3", "2/3", 0.25], ["Pd", "4f", "1/3", "2/3", 0.5851], ["Ga", "2a", 0, 0, 0]], "relaxed_in": "r²SCAN", "starting_structure": "a calculated one from the Alexandria database"}, "values": {"plasma_frequency_eV": 5.1, "rms_fermi_velocity_1e5_m_per_s": 5.06, "resistivity_times_mean_free_path_1e-16_ohm_m2": 10.4, "lowest_plasma_frequency_eV": 4.07, "highest_plasma_frequency_eV": 5.54, "resistivity_times_mean_free_path_along_best_axis_1e-16_ohm_m2": 8.97, "resistivity_times_mean_free_path_along_worst_axis_1e-16_ohm_m2": 15.4}, "ground_state": {"method": "r²SCAN", "program": "dft", "energy_above_hull_meV_per_atom": 18, "magnetic_order": "none"}, "notes_on_the_results": {"notes": ["The plasma frequency is 5.54 eV in the ab plane and 4.07 along c, with a root mean square of 5.10. On their own k-mesh, these sums have 0.66 states per eV and atom at the Fermi level.", "The resistivity times λ is 8.97 × 10⁻¹⁶ Ω m² in the ab plane and 15.4 along c, with a harmonic mean of 10.4.", "The remaining notes are on the crystal's structure and ground state.", "The crystal lies 18 meV per atom above another structure of this formula, a measured one (COD 1523491) in space group Fm-3m."]}, "run_times": {"this_property": ["r²SCAN single point with band energies, 2 runs (8 atoms, 405 k-points): 14 s (bands at 64 k-points) and 19 s (bands at 135 k-points) on 4 vCPUs (AMD EPYC).", "r²SCAN single point with band energies (8 atoms, 405 k-points, bands at 320 k-points): 13 s on 16 vCPUs (AMD EPYC).", "BoltzTraP2, band interpolation and Boltzmann transport, 2 runs (8 atoms, 5 bands): 7 s (64 irreducible k-points) and 7 s (135 irreducible k-points) on 4 vCPUs (Intel Xeon).", "Together these used 6.6 vCPU-minutes."]}}